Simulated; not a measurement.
{"material": "amorphous Zn₅₁In₃₇Ge₁₂ oxide", "family": "amorphous oxide semiconductors", "design": {"base": "Zn", "second": "In", "second_percent": 37, "third": "Ge", "third_percent": 12, "fourth": null, "fourth_percent": 0}, "nominal_atomic_percent": {"Ge": 5.21, "In": 16.05, "O": 56.62, "Zn": 22.13}, "method": "One cell of this glass, which learned potentials quenched from the melt and DFT then relaxed. One cell's values scatter about the glass's. Springs kept the hot anions from pairing. So fast a quench leaves more disorder than a real glass has, and the composition may really crystallise or unmix. VASP then calculated the cells in r²SCAN+rVV10 at one k-point, without spin. A cell counts as relaxed if no force is over 0.15 eV/Å. A learned potential proposes how the ions follow a strain or a field, and directions in which it slides are pinned. That can leave one cell's modulus a fifth too high. The moduli are Voigt's averages, an upper bound. Neighbours are counted within 1.32 times the cation's usual distance to its three nearest anions, and their means are over the cations. The mean bond length averages each kind of bond's median. The formation energy is from the elements' crystals and molecules, whose runs had their own cutoff and k-meshes, with no correction. The electrons' responses are plain r²SCAN's. ε∞ is from our DFT code, by perturbation theory on a 3×3×3 mesh, with the cells as VASP had relaxed them. The ions' part of κ is VASP's, with Born charges from a finite field at one k-point. The spectrum is VASP's, of independent electrons on a 3×3×3 mesh, with the empty bands raised by HSE06's shift. Tauc's line is fitted where α is 30,000 to 200,000 per cm, and no gap is given where it ends well below the cells' lowest transitions. The index is at 633 nm, from our DFT code's ε∞, with that spectrum's dispersion.", "check_against_measurements": {"summary": "Against measurements on dense films and bulk glasses of oxides and oxynitrides, this method's mean error, and its root-mean-square error in a change, were: density 1% low and 5% (45 cases); Young's modulus 18% low and 21% (29 cases); index 1% high and 3% (34 cases); dielectric constant κ 3% low and 37% (76 cases); Tauc gap 13% low and 23% (31 cases, and 1 with no value). Over amorphous materials of all sorts, they were 1% high and 2% for 50 bond lengths, and 1% high and 13% for 53 coordination numbers. No formation energy or thermal conductivity was compared. Those cases had ε∞ from VASP's finite field at one k-point, so the index and κ with our DFT code's ε∞ haven't been compared with measurements.", "properties": {"density": {"bar": "met", "least_change_taken_as_resolved": "12%"}, "Young's modulus": {"bar": "missed, with an error in a change of 21% (23% among films), against a bar of 11% and 64% for predicting no change", "least_change_taken_as_resolved": "26%"}, "refractive index": {"bar": "missed, with an error in a change of 4.1% among films, against a bar of 3.5% and 19% for predicting no change", "least_change_taken_as_resolved": "7%"}, "dielectric constant κ": {"bar": "missed, with an error in a change of 37% (45% among films), against a bar of 15% and 90% for predicting no change", "least_change_taken_as_resolved": "57%"}, "mean bond length": {"bar": "missed, with an error in a change of 2.7% among films, against a bar of 2% and 22% for predicting no change", "least_change_taken_as_resolved": "4%"}, "mean coordination number": {"bar": "missed, with an error in a change of 13% (15% among films), against a bar of 10% and 69% for predicting no change", "least_change_taken_as_resolved": "17%"}}}, "atoms_in_the_cell": {"Ge": 5, "In": 16, "O": 56, "Zn": 22}, "density_g_per_cm3": 5.832, "youngs_modulus_gpa": 87.962, "mean_coordination": 4.628, "mean_bond_length_angstrom": 2.039, "formation_energy_ev_per_atom": -1.675, "static_dielectric_constant": 12.997, "refractive_index": 2.099, "bulk_modulus_gpa": 84.964, "shear_modulus_gpa": 33.132, "electronic_dielectric_constant": 4.133, "hse06_gap_between_levels_at_gamma_ev": 2.276, "failures": [], "structure_from_the_learned_potential": {"cubic_cell_side_angstrom": 10.931, "positions_angstrom": {"Ge": [[5.187, 5.142, 3.783], [5.522, 3.239, 10.133], [6.145, 7.985, 8.69], [10.513, 9.69, 6.238], [0.597, 5.171, 2.275]], "In": [[4.0, 8.223, 6.038], [3.825, 8.009, 2.12], [8.817, 6.77, 10.53], [1.769, 1.013, 3.969], [2.335, 6.886, 10.536], [6.162, 10.192, 0.202], [7.043, 7.589, 5.744], [7.898, 3.904, 5.254], [5.822, 6.035, 0.533], [2.92, 3.522, 8.655], [0.138, 4.584, 10.043], [2.204, 4.629, 5.293], [4.696, 10.483, 3.855], [5.442, 5.075, 7.109], [7.454, 1.351, 2.493], [1.028, 6.727, 7.571]], "O": [[10.182, 6.202, 8.814], [2.836, 10.866, 10.482], [9.152, 4.716, 10.805], [1.954, 5.325, 9.086], [7.588, 5.671, 6.633], [0.274, 3.468, 2.38], [3.153, 0.357, 2.412], [5.271, 6.19, 5.213], [6.961, 2.481, 9.505], [0.539, 4.831, 6.705], [6.189, 0.996, 4.122], [3.598, 3.94, 6.741], [5.003, 7.145, 7.649], [9.205, 3.256, 7.079], [7.445, 8.486, 7.624], [5.861, 1.124, 1.005], [3.246, 8.76, 3.988], [4.246, 7.282, 0.128], [1.685, 8.193, 9.05], [6.222, 4.007, 0.623], [1.687, 1.865, 7.89], [0.356, 0.479, 2.521], [0.743, 2.682, 10.449], [6.87, 6.747, 9.702], [9.175, 10.107, 5.169], [6.808, 4.513, 3.478], [10.127, 6.212, 2.109], [8.637, 2.131, 4.189], [2.416, 6.833, 5.959], [7.463, 0.568, 7.154], [5.548, 9.279, 2.063], [1.566, 5.795, 3.602], [3.531, 0.945, 5.165], [3.296, 9.74, 7.263], [10.199, 10.028, 7.937], [7.531, 6.911, 1.376], [6.242, 3.202, 6.354], [10.718, 7.903, 6.167], [0.944, 10.635, 5.615], [1.926, 8.355, 1.228], [10.066, 8.315, 0.037], [1.026, 2.719, 5.011], [0.154, 10.82, 10.756], [8.092, 7.464, 4.001], [0.007, 8.468, 3.52], [4.747, 6.136, 2.428], [8.883, 1.73, 0.995], [8.349, 10.237, 2.23], [5.262, 9.287, 9.481], [7.921, 9.985, 10.153], [4.008, 3.889, 4.102], [1.348, 5.422, 0.708], [9.506, 4.997, 4.405], [5.705, 9.104, 5.184], [3.94, 2.48, 10.267], [4.93, 4.552, 9.1]], "Zn": [[1.338, 1.025, 9.655], [7.567, 2.328, 7.703], [4.754, 2.444, 5.323], [2.456, 0.406, 6.762], [9.363, 5.211, 7.37], [1.666, 10.356, 1.172], [7.374, 8.551, 2.555], [3.891, 1.143, 0.792], [0.015, 7.979, 1.674], [3.306, 9.575, 9.128], [10.293, 3.147, 4.053], [9.976, 10.204, 3.38], [10.845, 1.956, 1.151], [1.585, 7.767, 4.384], [8.282, 5.75, 2.825], [7.716, 0.52, 5.32], [9.249, 10.597, 0.442], [0.208, 2.85, 6.866], [9.949, 6.98, 4.499], [8.123, 3.171, 0.022], [8.207, 10.223, 8.269], [0.079, 9.235, 9.536]]}}, "structure_relaxed_by_dft": {"cubic_cell_side_angstrom": 10.889, "positions_angstrom": {"Ge": [[5.162, 5.117, 3.761], [5.517, 3.161, 10.144], [6.128, 7.968, 8.661], [10.453, 9.664, 6.226], [0.627, 5.126, 2.252]], "In": [[4.015, 8.173, 5.992], [3.833, 7.978, 2.097], [8.785, 6.772, 10.49], [1.752, 1.018, 3.957], [2.339, 6.88, 10.489], [6.118, 10.188, 0.198], [7.058, 7.573, 5.713], [7.885, 3.89, 5.24], [5.786, 5.975, 0.484], [2.913, 3.509, 8.645], [0.155, 4.591, 9.995], [2.197, 4.609, 5.289], [4.672, 10.449, 3.836], [5.436, 5.057, 7.114], [7.406, 1.395, 2.482], [1.034, 6.721, 7.545]], "O": [[10.16, 6.237, 8.8], [2.828, 10.808, 10.449], [9.121, 4.71, 10.725], [1.974, 5.337, 9.034], [7.582, 5.652, 6.601], [0.339, 3.407, 2.354], [3.12, 0.358, 2.41], [5.254, 6.18, 5.192], [6.949, 2.413, 9.48], [0.502, 4.827, 6.688], [6.128, 1.037, 4.097], [3.589, 3.949, 6.741], [4.963, 7.116, 7.644], [9.163, 3.223, 7.062], [7.442, 8.45, 7.592], [5.821, 1.175, 0.979], [3.251, 8.723, 3.968], [4.258, 7.292, 0.091], [1.665, 8.193, 9.016], [6.224, 3.96, 0.662], [1.694, 1.853, 7.845], [0.34, 0.457, 2.525], [0.763, 2.691, 10.367], [6.856, 6.706, 9.645], [9.087, 10.059, 5.175], [6.788, 4.476, 3.468], [10.104, 6.154, 2.03], [8.596, 2.11, 4.18], [2.409, 6.806, 5.935], [7.282, 0.533, 7.14], [5.518, 9.276, 2.053], [1.56, 5.776, 3.598], [3.516, 0.935, 5.139], [3.312, 9.686, 7.212], [10.149, 10.055, 7.922], [7.478, 6.883, 1.354], [6.218, 3.205, 6.331], [10.646, 7.873, 6.178], [0.926, 10.598, 5.586], [1.921, 8.313, 1.233], [10.003, 8.344, 0.071], [1.03, 2.715, 5.0], [0.148, 10.821, 10.725], [8.084, 7.416, 3.967], [10.874, 8.427, 3.536], [4.715, 6.092, 2.387], [8.852, 1.724, 1.006], [8.273, 10.222, 2.241], [5.251, 9.295, 9.423], [7.881, 9.917, 10.127], [3.976, 3.862, 4.081], [1.42, 5.37, 0.701], [9.488, 4.956, 4.346], [5.726, 9.096, 5.151], [3.9, 2.464, 10.247], [4.958, 4.515, 9.117]], "Zn": [[1.333, 1.01, 9.587], [7.52, 2.298, 7.664], [4.757, 2.418, 5.292], [2.465, 0.398, 6.74], [9.344, 5.199, 7.367], [1.647, 10.302, 1.176], [7.34, 8.509, 2.538], [3.838, 1.154, 0.81], [0.014, 7.946, 1.691], [3.296, 9.534, 9.083], [10.261, 3.094, 4.004], [9.902, 10.171, 3.387], [10.819, 1.913, 1.106], [1.586, 7.749, 4.36], [8.26, 5.713, 2.78], [7.604, 0.477, 5.31], [9.211, 10.526, 0.47], [0.202, 2.825, 6.847], [9.926, 6.915, 4.515], [8.131, 3.158, 0.002], [8.15, 10.213, 8.25], [0.064, 9.221, 9.505]]}}, "run_times": ["r²SCAN response to a field in our DFT code, 4 runs (99 to 102 atoms): 27 to 34 s each on one H100."]}